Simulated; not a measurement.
{"formula": "Rb3Sc3HfSe8", "space_group": "R-3m", "property": "electric field gradients and quadrupole couplings", "method": {"name": "r²SCAN+rVV10", "program": "dft", "known_error": "In our tests on 74 crystals, 83 quadrupole couplings of various elements lay typically 10% from the measured ones, and within 25% four times in five, though small ones can be far off."}, "notes": ["The gradients are for atoms at rest. Vzz is the tensor's principal value of largest size. A coupling is the size of eQVzz/h, for the isotope's tabulated quadrupole moment Q (Stone, IAEA, INDC(NDS)-0833, 2021). A site's number counts its element's sites in the structure's order.", "Spin–orbit coupling is left out, which can move the gradients at and beside Hf. In our tests it moved some heavy elements' by next to nothing, and Bi's in Bi₂Se₃ by over half.", "The remaining notes are on the crystal's structure and ground state.", "The gap in r²SCAN+rVV10 is typically 20 to 30% too narrow, by our tests.", "With spin–orbit coupling a gap in r²SCAN+rVV10 is usually too narrow, so it needn't be nearer the real one than the gap without."], "structure": {"cell": {"a": 7.829, "c": 24.024}, "sites": [["Rb", "9d", 0.5, 0, 0.5], ["Sc", "9e", 0.5, 0, 0], ["Hf", "3a", 0, 0, 0], ["Se", "6c", 0, 0, 0.2711], ["Se", "18h", 0.1652, 0.8348, 0.0623]], "relaxed_in": "r²SCAN+rVV10", "starting_structure": "a calculated one from the Alexandria database"}, "values": {"sites": {"Rb": {"Vzz_1e21_V_per_m2": -6.84, "asymmetry": 0.54, "isotope": "87Rb", "quadrupole_coupling_size_MHz": 22.1, "highest_NQR_line_MHz": 11.6}, "Sc": {"Vzz_1e21_V_per_m2": -0.4, "asymmetry": 0.32, "Vzz_axis": "towards a neighbouring Se", "isotope": "45Sc", "quadrupole_coupling_size_MHz": 2.11, "highest_NQR_line_MHz": 0.447}, "Hf": {"Vzz_1e21_V_per_m2": 0.52, "asymmetry": 0.0, "isotope": "177Hf", "quadrupole_coupling_size_MHz": 42.3, "highest_NQR_line_MHz": 9.06}, "Se1": {"Vzz_1e21_V_per_m2": 0.198, "asymmetry": 0.0}, "Se2": {"Vzz_1e21_V_per_m2": 2.24, "asymmetry": 0.18}}}, "ground_state": {"method": "r²SCAN+rVV10", "program": "dft", "energy_above_hull_meV_per_atom": 2, "magnetic_order": "none"}, "run_times": {"this_property": ["r²SCAN+rVV10 single point with electric field gradients (15 atoms, 108 k-points): 41 s on 4 vCPUs (Intel Xeon)."]}}